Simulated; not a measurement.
{"formula": "BiSe2", "space_group": "C2/m", "property": "lattice thermal conductivity", "of": {"temperature_K": 300}, "method": {"name": "the phonons' Boltzmann equation by relaxation times, with three-phonon and isotope scattering, and wave-like tunnelling between branches, on forces from r²SCAN+rVV10", "program": "The DFT code and phono3py 4.13, with our own scripts for the force constants", "known_error": "In our tests near 300 K, some in PBEsol, crystals that were too anharmonic for this method or had imaginary modes came out at 0.3 to 4 times the measured value."}, "notes": ["An element's sites are numbered in the order in which the structure lists them.", "Wavevectors q are in the reciprocal axes of the conventional cell.", "The vibrations are calculated without spin–orbit coupling, which can shift them with such heavy atoms.", "The remaining notes are on the crystal's structure and ground state.", "Without spin–orbit coupling, the gap in r²SCAN+rVV10 of a compound of Pb, Bi or Po can be far wider than the real one, as it is in PbTe and Bi₂Te₃.", "With spin–orbit coupling a gap in r²SCAN+rVV10 is usually too narrow, so it needn't be nearer the real one than the gap without."], "caution": "Some of these results are doubtful; see the notes after them.", "structure": {"cell": {"a": 15.472, "b": 4.196, "c": 5.863, "beta": 107.83}, "sites": [["Bi", "4i", 0.1324, 0, 0.4329], ["Se", "4i", 0.292, 0, 0.7922], ["Se", "4i", 0.4396, 0, 0.3109]], "relaxed_in": "r²SCAN+rVV10", "starting_structure": "a calculated one from the Alexandria database"}, "values": {"conductivity_W_per_m_K": null}, "ground_state": {"method": "r²SCAN+rVV10", "program": "dft", "energy_above_hull_meV_per_atom": 62, "magnetic_order": "none"}, "notes_on_the_results": {"notes": ["The conductivity isn't settled, since the fitted force constants give imaginary phonons, among them a long sound wave of 4i cm⁻¹ at q = (0, 1/11, 0) (in the Brillouin zone of C2/m), with 57% of its kinetic energy on Bi and 43% on Se (22% on Se2 and 21% on Se1), which may be the fit's error or a real instability.", "With the imaginary modes simply left out, phono3py gives 1.8 W/(m K) at 300 K, as a mean over directions, with principal values from 0.79 to 2.7. That is by relaxation times and tunnelling, and without four-phonon scattering. It may be far off, and counts as no value. In our test in DFT, five real crystals with modes of up to 110i cm⁻¹ came out at 0.3 to 1.9 times their measured conductivities.", "A separate calculation of its harmonic spectrum, by frozen waves, found no imaginary mode at its own wavevectors.", "The remaining notes are on the crystal's structure and ground state.", "The crystal's relaxation began in space group P-1 with 6 atoms in the primitive cell, and ended within 0.03 Å of the higher symmetry of space group C2/m.", "Another structure of this formula, one from the Materials Project in space group C2/m too but with its atoms arranged differently, lies 47 meV per atom below the crystal."]}, "run_times": {"this_property": ["Drawing of randomly displaced supercells: 2 s on 4 vCPUs (AMD EPYC).", "r²SCAN+rVV10 single point, 104 runs: from 8 s (24 atoms, 12 k-points) to 21 s (30 atoms, 18 k-points) on 16 vCPUs (AMD EPYC), summing to 19 min.", "r²SCAN+rVV10 single point, 144 runs: from 15 s (18 atoms, 8 k-points) to 32 s (30 atoms, 6 k-points) on 4 vCPUs (AMD EPYC), summing to 53 min.", "r²SCAN DFPT permittivity and Born charges with their ground state (6 atoms, 144 k-points, 864-point k-mesh for the density and further k-points of its own for the field's response): 2.4 min on 16 vCPUs (AMD EPYC).", "phono3py, harmonic phonons, after a fit of force constants to given forces (6 atoms, 2,210 q-points): 38 s on 16 vCPUs (AMD EPYC).", "phono3py, phonon Boltzmann transport by relaxation times with three-phonon scattering, after a fit of force constants to given forces (6 atoms, 2,210 q-points): 4.0 min on 16 vCPUs (AMD EPYC).", "Together these used 11 vCPU-hours."]}}